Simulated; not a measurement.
{"formula": "Nb2Se3S", "space_group": "P-6m2", "property": "Bader charges", "method": {"name": "r²SCAN+rVV10, with Bader's analysis of the density", "program": "our DFT code", "known_error": "In our tests on over 100 crystals, our DFT code's and VASP's mean charges of an element differed by 0.01 e in the median, and by about 0.3 e at most, in perchlorates, where our DFT code's match a calculation with all the electrons."}, "notes": ["Sites are numbered by element in the order of the structure's list, and are given only where an element's atoms differ by 0.05 e or more.", "A Bader charge is not an oxidation state: in a salt it's usually smaller, and in an alloy it also counts how the atoms share the space.", "Our own script averages the atoms' charges, and gives any maximum of the density on a bond between two like atoms of a non-metal or metalloid to those atoms.", "Electrons between the atoms, as in an electride, count as an atom's unless the density has a maximum there.", "The remaining notes are on the crystal's structure and ground state.", "r²SCAN+rVV10 can give a metal moments that are too large, or that the real one lacks, and can choose the wrong order."], "caution": "The crystal's structure or ground state is in some doubt; see the notes after the results.", "values": {"mean_charges_e": {"Nb": 1.58, "Se": -0.75, "S": -0.9}, "charges_of_unlike_sites_e": {"Nb1": 1.76, "Nb2": 1.52, "Nb3": 1.52}, "mean_basin_volumes_Å3": {"Nb": 13.6, "Se": 26.5, "S": 24.6}}, "structure": {"cell": {"a": 3.438, "c": 25.653}, "sites": [["Nb", "1a", 0, 0, 0], ["Nb", "1b", 0, 0, 0.5], ["Nb", "2h", "1/3", "2/3", 0.2456], ["Se", "2g", 0, 0, 0.1802], ["Se", "2g", 0, 0, 0.3111], ["Se", "2h", "1/3", "2/3", 0.4345], ["S", "2h", "1/3", "2/3", 0.0597]], "relaxed_in": "r²SCAN+rVV10", "starting_structure": "a calculated one from the Alexandria database"}, "ground_state": {"method": "r²SCAN+rVV10", "program": "our DFT code", "energy_above_hull_meV_per_atom": 14, "magnetic_order": "ferromagnetic", "kind_of_order_is_decided_in_this_method": false}, "notes_on_the_results": {"notes": ["The remaining notes are on the crystal's structure and ground state.", "The crystal's relaxation began in space group P3m1 with 12 atoms in the primitive cell, and ended within 0.03 Å of the higher symmetry of space group P-6m2.", "Another structure of this formula, one from OQMD in space group P3m1, lies 7 meV per atom below the crystal.", "The magnetic order is undecided, since the lowest states are too close to rank with confidence."]}, "run_times": {"this_property": ["Our DFT code, r²SCAN+rVV10 single point with Bader charges (12 atoms, 392 k-points, spin-polarised): 43 s on 16 vCPUs (AMD EPYC)."]}}